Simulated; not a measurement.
{"formula": "Mn2NiPd6", "space_group": "Fmmm", "property": "altermagnetism and spin splitting", "method": {"name": "r²SCAN", "program": "dft", "known_error": "Its classing of a given order agreed with a second analysis for all 137 antiferromagnets in our tests, so it is as sure as the calculated order and structure."}, "notes": ["These values belong to the calculated collinear order, which may well not be the real one, and another order would have others.", "The remaining notes are on the crystal's structure and ground state.", "r²SCAN can give a metal moments that are too large, or that the real one lacks, and can choose the wrong order."], "caution": "The crystal's structure or ground state is in some doubt; see the notes after the results.", "values": {"is_altermagnet": false, "largest_spin_moment_within_a_sphere_μB": 4.03}, "structure": {"cell": {"a": 3.909, "b": 11.243, "c": 11.77}, "sites": [["Mn", "8i", 0, 0, 0.3387], ["Ni", "4a", 0, 0, 0], ["Pd", "8h", 0, 0.3392, 0], ["Pd", "16m", 0, 0.1595, 0.1664]], "relaxed_in": "r²SCAN", "starting_structure": "a calculated one from the Alexandria database"}, "ground_state": {"method": "r²SCAN", "program": "dft", "energy_above_hull_meV_per_atom": 34, "magnetic_order": "antiferromagnetic", "kind_of_order_is_decided_in_this_method": false}, "notes_on_the_results": {"notes": ["In the calculated order, spins are parallel out to 2.72 Å, and opposed in all of the Mn–Mn pairs at 2.86 Å and in none at 3.80 Å. The real crystal's pattern can be another.", "It isn't an altermagnet, since a translation takes one spin's atoms to the other's, which makes the two spins' bands the same at every k-point. None of the orders that were searched is one.", "The remaining notes are on the crystal's structure and ground state.", "The magnetic order is undecided, since the lowest states are too close to rank with confidence."]}}